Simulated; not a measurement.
{"formula": "YV2Pd9", "space_group": "P4/mmm", "property": "magnetic ground state among collinear orders", "method": {"name": "r²SCAN", "program": "dft", "known_error": "On metals of V to Ni other than oxides and halides in our tests, it told rightly whether a magnet has a net moment or is an antiferromagnet in 82 of 96, made strong magnets' net moments 14% too large on average, and gave moments to 13 of 22 that have no magnetic order. Its competing phases and elements may have used any of our builds. Put on one zero, their energies agreed within 0.13 meV per atom in nine of ten, but about one magnetic run in fifty ended in another state."}, "notes": ["The moments are spins alone, and a site's is that within a sphere whose radius is about 0.4 of its atom's shortest bond.", "Plain r²SCAN's moments in the antiferromagnetic metals that we tested were about right where the measured ones are large, but 1 to 2 μB too high where those are about 2 μB or less. Plain r²SCAN also gives moments, small or large, to many metals that have no magnetic order."], "caution": "Some of these results are doubtful; see the notes after them.", "values": {"magnetic_order": "antiferromagnetic", "kind_of_order_is_decided_in_this_method": true, "net_moment_μB_per_formula_unit": 0.0, "site_moments_μB": {"V": [1.74, -1.74]}, "list_of_orders": [{"order": "the ground state's order (spins opposed in all of the V–V pairs at 3.88 Å, all at 3.95 Å and none at 8.00 Å)", "energy_meV_per_magnetic_atom": -54}, {"order": "spins opposed in all of the V–V pairs at 3.88 Å, all at 3.95 Å and all at 8.00 Å", "energy_meV_per_magnetic_atom": -53}, {"order": "spins opposed in none of the V–V pairs at 3.88 Å, all at 3.95 Å and all at 8.00 Å", "energy_meV_per_magnetic_atom": -43}, {"order": "spins opposed in none of the V–V pairs at 3.88 Å, all at 3.95 Å and none at 8.00 Å", "energy_meV_per_magnetic_atom": -37}, {"order": "parallel spins", "energy_meV_per_magnetic_atom": 0}]}, "structure": {"cell": {"a": 3.946, "c": 11.888}, "sites": [["Y", "1a", 0, 0, 0], ["V", "2g", 0, 0, 0.3367], ["Pd", "1c", 0.5, 0.5, 0], ["Pd", "2e", 0, 0.5, 0.5], ["Pd", "2h", 0.5, 0.5, 0.34], ["Pd", "4i", 0, 0.5, 0.1814]], "relaxed_in": "r²SCAN", "starting_structure": "a calculated one from the Alexandria database"}, "ground_state": {"method": "r²SCAN", "program": "dft", "energy_above_hull_meV_per_atom": 15}, "notes_on_the_results": {"notes": ["By their coarse meshes of k-points, the list's energies can be several meV off.", "Spins are opposed in all of the V–V pairs at 3.88 Å and in all at 3.95 Å.", "This is the lowest state found from 13 collinear starts. The list's distances and energies, per V, are from rougher runs with fewer k-points, on the structure relaxed from parallel spins. With the full k-points, and relaxed only where that promised a gain, this state lies 47 meV per V below parallel spins. Relaxing this order promised next to no gain, so its structure is the one to which the parallel start relaxed. The list leaves out further states, from −27 up."]}}